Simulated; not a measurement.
{"formula": "PrFe2Si2", "space_group": "I4/mmm", "property": "Bader charges", "method": {"name": "r²SCAN, with Bader's analysis of the density", "program": "our DFT code", "known_error": "In our tests on ten compounds of lanthanides with 4f in the core, our DFT code's charge on the lanthanide was 0.03 to 0.08 e higher than VASP's, and no other element's differed by more."}, "notes": ["A Bader charge is not an oxidation state: in a salt it's usually smaller, and in an alloy it also counts how the atoms share the space.", "Our own script averages the atoms' charges, and gives any maximum of the density on a bond between two like atoms of a non-metal or metalloid to those atoms.", "Electrons between the atoms, as in an electride, count as an atom's unless the density has a maximum there.", "The remaining notes are on the crystal's structure and ground state.", "Pr is calculated as trivalent, with its 4f electrons held in the core, so their moment and levels are left out. Its PAW file is pslibrary's, regenerated with an added f projector that was set by agreement with VASP.", "r²SCAN puts the magnetic metals Cr, Fe and Co too low in energy beside many of their compounds, so one that has been made can seem unstable, most of all where that element is among its competing phases.", "r²SCAN can give a metal moments that are too large, or that the real one lacks, and can choose the wrong order."], "values": {"mean_charges_e": {"Pr": 1.49, "Fe": 0.08, "Si": -0.83}, "mean_basin_volumes_Å3": {"Pr": 19.0, "Fe": 13.7, "Si": 18.7}}, "structure": {"cell": {"a": 3.986, "c": 10.545}, "sites": [["Pr", "2a", 0, 0, 0], ["Fe", "4d", 0, 0.5, 0.25], ["Si", "4e", 0, 0, 0.3811]], "relaxed_in": "r²SCAN", "starting_structure": "a measured one from the Crystallography Open Database"}, "ground_state": {"method": "r²SCAN", "program": "our DFT code", "energy_above_hull_meV_per_atom": 9, "magnetic_order_without_4f_moments": "ferromagnetic"}, "run_times": {"this_property": ["Our DFT code, r²SCAN single point with Bader charges (5 atoms, 1,125 k-points, spin-polarised): 32 s on 4 vCPUs (AMD EPYC)."]}}